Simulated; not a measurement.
{"formula": "TbNi4Au", "space_group": "F-43m", "property": "plasma frequency and Fermi velocity", "method": {"name": "r²SCAN", "program": "Our DFT code and BoltzTraP2 26.3.1", "known_error": "In our tests on 28 metals, its plasma frequencies missed the measured ones by 13% in the median and were mostly too high, most of all in the magnets Fe and FeSn, at 1.7 and 2.6 times the measured."}, "notes": ["BoltzTraP2 interpolated the bands from 104 irreducible k-points. The sums over the Fermi surface are at 300 K, without spin–orbit coupling. The plasma frequency is Drude's, unscreened. All electrons are taken to have one mean free path λ, which isn't calculated. Correlations that make electrons heavier are left out.", "These are the figures of the magnetic order that is given, and can change much with that order.", "The remaining notes are on the crystal's structure and ground state.", "Tb is calculated as trivalent, with its 4f electrons held in the core, so their moment and levels are left out. Its PAW file is pslibrary's, regenerated with an added f projector that was set by agreement with VASP.", "The ground state's values with spin–orbit coupling are our DFT code's without it, plus the changes that VASP finds in r²SCAN, since our DFT code can't add it with our PAW files that hold 4f electrons in the core."], "caution": "The crystal's structure or ground state is in some doubt; see the notes after the results.", "values": {"plasma_frequency_eV": 3.14, "rms_fermi_velocity_1e5_m_per_s": 2.43, "resistivity_times_mean_free_path_1e-16_ohm_m2": 15.4, "spin_polarisation_of_current_percent": -8}, "structure": {"cell": {"a": 6.924}, "sites": [["Tb", "4a", 0, 0, 0], ["Ni", "16e", 0.6241, 0.6241, 0.6241], ["Au", "4c", 0.25, 0.25, 0.25]], "relaxed_in": "r²SCAN", "starting_structure": "a calculated one from the Materials Project"}, "ground_state": {"method": "r²SCAN", "program": "our DFT code", "energy_above_hull_meV_per_atom": 27, "magnetic_order_without_4f_moments": "ferromagnetic"}, "notes_on_the_results": {"notes": ["The mean plasma frequency is 2.13 eV for the majority spin and 2.31 eV for the minority spin, which add in squares. In these sums the two spins have 0.11 and 0.77 states per eV and atom, with root-mean-square velocities of 4.65 and 1.91 × 10⁵ m/s. With one relaxation time, the current's spin polarisation is 8%, in favour of the minority spin.", "The remaining notes are on the crystal's structure and ground state.", "Learned potentials relaxed some other structures of this formula and put them higher, and DFT didn't calculate them, so one may still be lower.", "DFT often gives a metal weak moments, outside its 4f shells, that the real one lacks, so this one's may not be real."]}, "run_times": {"this_property": ["Our DFT code, r²SCAN single point with band energies, 2 runs (6 atoms, 10×10×10 k-mesh, spin-polarised): 24 s (bands at 45 k-points) and 27 s (bands at 104 k-points) on 4 vCPUs (AMD EPYC).", "Our DFT code, r²SCAN single point with band energies (6 atoms, 10×10×10 k-mesh, bands at 320 k-points, spin-polarised): 17 s on 16 vCPUs (AMD EPYC).", "BoltzTraP2, band interpolation and Boltzmann transport, 2 runs (6 atoms): 7 s (13 bands, 104 irreducible k-points) and 8 s (14 bands, 45 irreducible k-points) on 4 vCPUs (AMD EPYC).", "Together these used 8.9 vCPU-minutes."]}}